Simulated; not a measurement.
{"formula": "BaMo6Se8", "space_group": "R-3", "property": "optical response and colour of a metal", "method": {"name": "r²SCAN", "program": "dft", "known_error": "In our tests on 21 metals, its reflectance near 633 nm missed the measured one by 4 percentage points in the median, but by 19 to 28 in copper, TiN and AuAl₂, and in an earlier test by 38 in VN."}, "notes": ["The spectrum is that of independent particles, without local fields or spin–orbit coupling. The free electrons' damping isn't calculated, but taken as 0.1 eV. The transitions between bands are smeared by 0.1 eV, and their lifetimes, which would smooth peaks and dips, are left out.", "A reflectance is a flat surface's at normal incidence, and the colour is that of its mirror reflection in daylight. They and ε are means over polarisations. The film is free-standing and has that mean ε, and the sunlight is AM1.5G. The sphere is far smaller than the wavelength, and a value for a range is a mean over photon energy.", "The lowest plasmon is taken as the first energy at which ε₁ rises through zero with an ε₂ under 2, or under 5 if that zero is sharp. The strongest peak of energy loss can lie far higher. Over 8 eV ε₁ often grazes zero, so the plasmon can be many eV wide, and another zero could have counted. Its energy hasn't been tested against measurement."], "values": {"unscreened_plasma_energy_of_free_electrons_eV": 1.04, "polarisation_of_plasmon_and_onset": "along c", "lowest_plasmon_eV": 22.43, "interband_onset_eV": null, "reflectance_percent": {"450 nm": 40, "550 nm": 40, "633 nm": 34, "650 nm": 35}, "permittivity_at_633_nm": {"ε1": 14, "ε2": 4.7}, "interband_ε2": {"0.5 eV": 3.9, "0.75 eV": 7.9, "1 eV": 5.7, "1.25 eV": 2.5, "1.5 eV": 2.4, "2 eV": 4.3, "3 eV": 12, "5 eV": 12}, "colour_CIELAB": {"L*": 69, "a*": -4, "b*": -1, "C*": 5}, "sunlight_absorbed_by_an_opaque_piece_percent": 65, "daylight_through_a_10_nm_film_percent": 40, "width_of_hyperbolic_range_eV": 0.0, "absorption_of_a_small_sphere_in_water_um2_per_um3": {"400 to 700 nm": 5.6, "700 to 1350 nm": 2.2}, "mean_interband_ε2_from_800_to_2500_nm": 4.6}, "structure": {"cell": {"a": 9.724, "c": 12.381}, "sites": [["Ba", "3a", 0, 0, 0], ["Mo", "18f", 0.0101, 0.1625, 0.4112], ["Se", "6c", 0, 0, 0.2508], ["Se", "18f", 0.0113, 0.3695, 0.2499]], "relaxed_in": "r²SCAN", "starting_structure": "a calculated one from the Alexandria database"}, "ground_state": {"method": "r²SCAN", "program": "dft", "energy_above_hull_meV_per_atom": 8, "magnetic_order": "none"}, "notes_on_the_results": {"notes": ["The free electrons' plasma energy is 1.04 eV (1.0 across c and 1.1 along c). The plasmon is given for light polarised along c, where the crystal conducts best. That polarisation's ε₁ first rises through zero at 0.42 eV, but with an ε₂ of 7.1 that is too damped to count as a plasmon. The lowest zero that is sharp, or has little loss, is the plasmon at 22.43 eV.", "Up to 8 eV, the mean ε₂ of the transitions between bands has local peaks of 9.0 at 0.8 eV and 16 at 3.5 eV. For light polarised along c, the ε₂ of the transitions between bands is already over 1 at 0.3 eV, the lowest energy that is looked at, so no onset is given. A clear window, in which it stays under 1 just above the plasmon, is looked for only where the plasmon lies under 5 eV.", "Between 0.5 and 5 eV, a small sphere of it in water absorbs with its most prominent peak at 0.96 eV, where its cross-section for each volume is 4.1 μm² per μm³ and ε is 7.1 + 7.6i for the polarisation that absorbs most. By 5 eV that cross-section has risen further, to 42. The sphere's plasmon needs ε₁ near −3.5 and a small ε₂.", "From 4.74 eV to 4.91 eV, ε₁ is negative for one polarisation and positive for another. But to count as hyperbolic it has to be larger in size than ε₂ in both, and no such range is 0.05 eV wide. Within that stretch it comes nearest at 4.80 eV, where ε is 0.73 + 13i across c and −0.96 + 15i along c.", "The remaining notes are on the crystal's structure and ground state.", "The ground state's Fermi level lies about 0.2 eV below a gap of about 1.2 eV, with 2 holes between them for every 15 atoms."]}, "run_times": {"this_property": ["r²SCAN single point with independent-particle optics (15 atoms, 196 k-points, 98-point k-mesh for the optics, 242 bands, k·p interpolation between the k-points): 40 s on 16 vCPUs (AMD EPYC)."]}}